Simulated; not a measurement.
{"formula": "Cu2ZnSiS4", "space_group": "Pmn2_1", "property": "point defect", "of": {"defect": "S vacancy", "site": ["S", "4b", 0.2371, 0.8341, 0.8712]}, "method": {"name": "DD-RSH-CAM supercell at one k-point, with the atoms held where r²SCAN left them after a search in PBEsol, and corrected for its size", "program": "VASP 6.6.1, with our DFT code for the band gap and the permittivities, and pydefect 0.10.1 for the correction", "known_error": "Seven anion vacancies' levels were 0.2 eV from measured ones on average."}, "notes": ["Only the nearest neighbours are listed, so longer bonds may be left out.", "The remaining notes are on the crystal's structure and ground state.", "r²SCAN puts Cu's and Ag's filled d levels too high, so such a compound's gap is typically 0.6 to 1.1 eV too narrow, and can close."], "caution": "Some of these results are doubtful; see the notes after them.", "structure": {"cell": {"a": 7.311, "b": 6.41, "c": 6.116}, "sites": [["Cu", "4b", 0.248, 0.1717, 0], ["Zn", "2a", 0, 0.3483, 0.4908], ["Si", "2a", 0, 0.6702, 0.9897], ["S", "2a", 0, 0.3553, 0.8738], ["S", "2a", 0, 0.6804, 0.3405], ["S", "4b", 0.2371, 0.8341, 0.8712]], "relaxed_in": "r²SCAN", "starting_structure": "a measured one from the Crystallography Open Database"}, "values": {"host_band_gap_eV": 3.3, "stable_charges": [2, 0, -1, -2], "further_charges_may_be_stable": true, "transition_levels": [{"charges": "+2/0", "above_valence_band_eV": 0.67, "below_conduction_band_eV": 2.63}, {"charges": "0/-1", "above_valence_band_eV": 2.14, "below_conduction_band_eV": 1.16}, {"charges": "-1/-2", "above_valence_band_eV": 2.6, "below_conduction_band_eV": 0.69}]}, "ground_state": {"method": "r²SCAN", "program": "our DFT code", "energy_above_hull_meV_per_atom": 0, "magnetic_order": "none"}, "notes_on_the_results": {"notes": ["Charges from +2 to −2 were calculated, in a supercell of 64 atoms whose images lie 11.5 Å apart. There, at one mean-value k-point, away from Γ, VASP relaxed 15 defect structures with PBEsol, and then, with r²SCAN, the best at each charge that the defect held. A relaxation stops, often at its first step in the second functional, once it is predicted to gain under 4 meV more in the first or 8 meV in the second, and that gain is counted. One that runs out of steps may have up to 50 meV left. The size correction (after Kumagai and Oba) uses a static permittivity of 8.2 to 9.2 by axis. Of three sites it is on the one that is lowest at a charge of +2, by 0.04 and 0.29 eV in PBEsol. Its other charges were started only there, and on another site its levels may differ.", "VASP then ran DD-RSH-CAM on five of the defect's structures and on the perfect cell, with the atoms held. Those are the states that were stable in r²SCAN or might become so, and the hybrid hasn't tested any other charge. The valence-band top is the perfect cell's highest level, moved by r²SCAN's step from its k-point to the true top, and the gap of 3.3 eV is DD-RSH-CAM's by our DFT code. DD-RSH-CAM's share of exact exchange falls from 100% at short range to 15% at long range, which is the inverse of the crystal's electronic permittivity, and is half way between at 0.4 Å. In our tests DD-RSH-CAM gives Cu₂O its measured gap, but makes those of CuCl, CuBr and CuI 0.5 to 0.8 eV too wide.", "As the Fermi level rises through the gap, the defect's charge seems to go from +2 to 0, then −1, then −2. (+2/0) lies 0.67 eV above the valence-band top and 2.63 eV below the conduction-band bottom. It takes more than one electron at once (negative U), and there the charge +1 lies 0.39 eV higher. (0/−1) lies 2.14 eV above the valence-band top and 1.16 eV below the conduction-band bottom. (−1/−2) lies 2.60 eV above the valence-band top and 0.69 eV below the conduction-band bottom.", "Counting from the valence-band top, the study from r²SCAN's energies, in HSE06's gap of 2.7 eV, has (+2/0) at 0.42 eV; (0/−1) at 1.54 eV; (−1/−2) at 2.04 eV. That puts (+2/0) 2.25 eV, (0/−1) 1.12 eV and (−1/−2) 0.63 eV below HSE06's conduction-band bottom.", "At a charge of +2, its nearest Si (at first 2.15 Å away) moves about 0.95 Å outwards, its 2 nearest Cu (at first 2.27 to 2.30 Å away) move about 0.65 Å outwards, and its nearest Zn (at first 2.37 Å away) moves about 0.75 Å outwards. At a charge of 0, its nearest Si (at first 2.15 Å away) moves about 0.25 Å inwards, its 2 nearest Cu (at first 2.27 to 2.30 Å away) move about 0.55 Å outwards, and its nearest Zn (at first 2.37 Å away) moves about 0.55 Å inwards. At a charge of −1, with one unpaired electron and 64% of the atoms' spin on two Cu, one Zn and one Si, one Cu atom nearby moves 1.3 Å towards the site, and then has 1 Si at 2.37 Å, 1 Cu at 2.44 Å, 1 Zn at 2.50 Å and 1 S at 2.58 Å, while one other Cu atom moves 0.9 Å. At a charge of −2, one Cu atom nearby moves 1.4 Å towards the site, and then has 1 Si at 2.26 Å, 1 Zn at 2.41 Å, 1 Cu at 2.44 Å and 1 S at 2.60 Å, while one other Cu atom moves 1.0 Å.", "The study in r²SCAN has these doubts, which the hybrid hasn't tested. A separate search, for the crystal's doping limits, found this defect lower, with a formation energy at the valence-band top of 3.62 eV at a charge of −1, though perhaps on another site. So a stable charge or a level may be missing or wrong here.", "Another form of this crystal is 2 meV per atom lower, so this one may be unstable to a distortion that this supercell can't hold."]}, "run_times": {"this_property": ["Our DFT code, r²SCAN DFPT permittivity and Born charges with their ground state (16 atoms, 54 k-points, 54-point k-mesh for the density and further k-points of its own for the field's response): 36 s on 16 vCPUs (AMD EPYC).", "Our DFT code, RPA@r²SCAN dielectric matrix at one q-point with its ground state (16 atoms, 2 k-points, 1,196 empty bands, 150 eV screening cutoff): 24 s on 16 vCPUs (AMD EPYC).", "Our DFT code, DD-RSH-CAM single point (16 atoms, 36 k-points): 79 s on 16 vCPUs (AMD EPYC).", "Our DFT code, DD-RSH-CAM's screened stand-in single point with band energies (16 atoms, 36 k-points, bands at 1 k-point): 86 s on 16 vCPUs (AMD EPYC).", "Our DFT code, r²SCAN single point (16 atoms, 36 k-points): 14 s on 4 vCPUs (AMD EPYC).", "Our DFT code, HSE06 single point with band energies (16 atoms, 36 k-points, bands at 1 k-point): 91 s on 16 vCPUs (AMD EPYC).", "Our DFT code, r²SCAN single point with band energies (16 atoms, 64 k-points, bands at 4 k-points): 20 s on 4 vCPUs (AMD EPYC).", "Our DFT code, r²SCAN DFPT Γ-point phonons, permittivity and Born charges with their ground state (16 atoms, 54 k-points, 54-point k-mesh for the density and further k-points of its own for the field's response): 68 s on 16 vCPUs (AMD EPYC).", "pydefect, finite-size charge corrections, 20 runs: 1 to 2 s each on 4 vCPUs, summing to 39 s.", "Its runs, timed or not, include those on the perfect crystal, and the semilocal search for the defect's structures."]}}